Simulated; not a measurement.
{"formula": "WRh3Ga2", "space_group": "P4/mmm", "property": "orbital make-up of the electronic states", "method": {"name": "r²SCAN, with Löwdin's projections of the states", "program": "our DFT code", "known_error": "In our tests on 61 crystals, our DFT code and VASP agreed within 0.05 eV on a centre and 1 point on a share nine times in ten, but another choice of orbitals often changes a share by 10 to 60% of itself, and typically moves a centre by 0.1 eV, or by 0.3 for an early metal's d and 0.7 for a metal's p."}, "notes": ["Our DFT code projects the states on free atoms' orbitals, made orthogonal by Löwdin's method, and our own script averages over energy, so counts and shares are approximate.", "A shell's centre is the mean energy of the middle 80% of its filled states, over all its element's atoms, and its marks are the means around their 10% and 90% points. Its count includes its share of the bonds, so a formally empty shell has one too.", "Energies are from the Fermi level, and states are counted down to −12 eV, or −17 for W 5d, Ga 4s and Ga 4p. A shell may have gaps between its marks, so its centre is a mean and needn't be a level. Weight in a distant band can pull a mark far out, and the centre too.", "Densities of states are of both spins, and are converged to about 5%, except beside narrow peaks and in dips. Those at the Fermi level are averaged over about 0.1 eV, so beside a steep edge they take in its tail.", "The rest of the states lies in shells that aren't named, such as most elements' outer s, or in no orbital, as between the atoms. Most metals' empty p shells aren't projected on, so their neighbours' counts and shares take in part of that weight.", "These states are calculated without spin–orbit coupling, which would split W 5d."], "structure": {"cell": {"a": 2.851, "c": 10.227}, "sites": [["W", "1a", 0, 0, 0], ["Rh", "1d", 0.5, 0.5, 0.5], ["Rh", "2h", 0.5, 0.5, 0.1819], ["Ga", "2g", 0, 0, 0.3417]], "relaxed_in": "r²SCAN", "starting_structure": "a calculated one from the Alexandria database"}, "values": {"filled_shells": {"W 5d": {"electrons_per_atom": 4.8, "centre_eV": -3.16, "lower_mark_eV": -5.6, "upper_mark_eV": -0.8}, "Rh 4d": {"electrons_per_atom": 8.3, "centre_eV": -3.29, "lower_mark_eV": -5.7, "upper_mark_eV": -1.4}, "Ga 4s": {"electrons_per_atom": 1.0, "centre_eV": -8.2, "lower_mark_eV": -10.5, "upper_mark_eV": -4.0}, "Ga 4p": {"electrons_per_atom": 2.1, "centre_eV": -4.82, "lower_mark_eV": -8.9, "upper_mark_eV": -1.6}}, "states_at_the_fermi_level_per_eV_per_atom": 0.44, "mean_states_per_eV_per_atom_in_ranges_from_the_fermi_level": {"−1.5 to 0 eV": 0.49, "−0.3 to 0 eV": 0.32, "0 to 0.3 eV": 0.46, "0 to 1.5 eV": 0.58}, "shares_at_the_fermi_level_percent": {"Rh 4d": 53, "W 5d": 30, "Ga 4p": 10, "Ga 4s": 2, "the rest": 5}, "states_at_the_fermi_level_per_eV_per_atom_of_its_element": {"W 5d": 0.79, "Rh 4d": 0.46, "Ga 4s": 0.027, "Ga 4p": 0.14}}, "ground_state": {"method": "r²SCAN", "program": "our DFT code", "energy_above_hull_meV_per_atom": 30, "magnetic_order": "none"}, "notes_on_the_results": {"notes": ["Within 1.5 eV of the Fermi level the density of states, per eV and atom and averaged over about 0.1 eV, is highest (1.03) at the lower end of that range. Within 1.5 eV of the Fermi level it is lowest (0.28) at −0.30 eV."]}, "run_times": {"this_property": ["Our DFT code, r²SCAN single point with density of states (6 atoms, 576 k-points, 3,703-point k-mesh for the density of states): 21 s on 4 vCPUs (AMD EPYC)."]}}